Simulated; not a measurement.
{"material": "amorphous SiO₂/largely crystalline HfO₂ with an oxide layer of 50% In and 50% Sn", "family": "dipole layers between amorphous silica and largely crystalline hafnia", "design": {"dopant": "Sn", "codopant": "In", "share": 50}, "added_cations_1e14_per_cm2": {"In": 3.63, "Sn": 3.63}, "method": "Learned potentials made this structure. NEP89 quenched the two films, and PET-MAD relaxed them, and then, with every mass set to 25 u, melted the middle of the stack at 5000 K, held it at 3200 K for 4.5 ps, cooled it to 1400 K in 9 ps and then to 100 K, and relaxed it. r²SCAN at 500 eV (PAW, Γ point, dipole correction) then relaxed it for up to 12 steps, towards 0.12 eV/Å. Atoms tagged 0 stayed where the potentials put them, and those tagged 2 moved as one body. The undoped stacks' and crystalline oxides' values were calculated beforehand in the DFT code, with the same PAW files. A threshold shift is the vacuum step of a blank, which is the same stack with a layer of HfO₂, less this stack's.", "check_against_measurements": "This method missed its check: for six elements, differences between mean shifts were 0.32 V off, where 0.25 was allowed and predicting no change gives 0.44. That supports a large change's direction, and not its size. The other quantities are unchecked. No measured shift was compared for In. No measured shift was compared for Sn.", "limits": "There is no silicon channel, gate metal or fixed charge, and the layer was put at the interface by hand. The potentials have no explicit long-range electrostatics. PET-MAD's energies favour large dipoles more than r²SCAN's do, so it probably exaggerates differences between layers. The slab's free faces can set its gap. The melt's height is fixed by an assumed volume for each oxide, which the added thickness mostly repeats.", "note": "This is one small glass. Its step scatters from glass to glass by 0.6 to 1.2 V, depending on the layer, so only the mean of many is a prediction. A state's shares are as the DFT code divides it among the atoms, and another division would give other shares.", "zero_of_the_shifts": "The blank only adds HfO₂ to HfO₂, which should shift nothing, yet its vacuum step lies 0.26 ± 0.05 V from that of the stack with no layer, for an unknown cause. So the zero of these shifts is unsure by about that much, and those from the blank were mostly more negative than the measured ones. This layer's mean shift is negative from the blank and positive from the stack with no layer, so the calculation doesn't show which way it moves a threshold.", "threshold_shift_of_all_cells_V": {"mean": -0.106, "standard_error": 0.069, "cells": 125, "mean_from_the_stack_with_no_layer": 0.149}, "r2SCAN": {"vacuum_step_hafnia_less_silica_eV": -1.315, "slab_gap_eV": 3.341, "highest_filled_state_shares": {"O": 0.96, "Si": 0.02, "Hf": 0.01, "Sn": 0.01, "In": 0.0}, "lowest_empty_state_shares": {"O": 0.57, "Si": 0.02, "Hf": 0.07, "Sn": 0.14, "In": 0.21}, "threshold_shift_V": 0.02, "largest_force_left_eV_per_angstrom": 0.628, "dopants": {"In": {"effective_coordination_number": 5.19, "oxygen_bond_angstrom": 2.169, "share_of_its_oxygens_on_Si": 0.2, "share_of_its_oxygens_on_Hf": 0.85}, "Sn": {"effective_coordination_number": 5.2, "oxygen_bond_angstrom": 2.041, "share_of_its_oxygens_on_Si": 0.19, "share_of_its_oxygens_on_Hf": 0.81}}, "Si_O_Si_bridges": 43, "oxygens_on_one_Si": 10, "O_O_bonds": 0}, "structure_from_the_learned_potentials": {"cell_angstrom": [10.5, 10.5, 29.0], "elements": "O O Si O O O O Si O O O Si O O O Si O Si Si O O O O O O O Si O Si Si O O O Si O O Si O Si O Si O O O O Si O O Si O Si O O O O Si O O Si O O Si Si O O Si Si O Si Si O O O O Hf O O O O O O O O O Hf Hf O Hf Hf O O Hf O Hf O O O Hf O Hf Hf O O O O O O Hf Hf O O O Hf Hf O O Hf O Hf O O Hf O O O Hf O O O O Hf Hf O Hf O O O Hf O O O O Hf Hf O O Sn O O O In In O O O O In O O O In Sn Sn O Sn O", "tags": "1000100110000110010010110010011010101111100110011111001110000100111100112212111222122212111221121121212122212211121212112222122111122211211121211111111111111111111111", "positions_angstrom": [[6.79, 9.905, 9.35], [10.329, 9.98, 5.577], [3.38, 1.358, 6.28], [6.757, 5.049, 8.474], [0.949, 9.606, 9.96], [6.169, 8.656, 5.777], [4.841, 9.188, 7.959], [5.477, 9.566, 12.287], [9.291, 2.354, 16.356], [3.032, 5.545, 5.352], [8.821, 7.913, 5.653], [7.364, 7.682, 6.32], [7.902, 3.769, 6.505], [7.304, 7.45, 10.425], [1.623, 3.078, 12.705], [0.332, 0.782, 6.395], [10.494, 8.426, 7.685], [3.981, 2.18, 9.336], [10.331, 9.633, 8.774], [9.469, 2.91, 8.501], [9.452, 5.276, 10.345], [4.723, 3.605, 9.101], [5.329, 5.415, 10.819], [4.898, 0.935, 9.752], [10.488, 4.592, 6.797], [1.016, 7.548, 5.386], [10.012, 3.821, 9.754], [3.54, 8.05, 6.014], [9.413, 3.357, 6.94], [5.314, 5.466, 12.46], [0.678, 5.453, 12.457], [0.295, 0.471, 7.999], [9.623, 2.822, 10.999], [10.304, 8.426, 6.055], [5.498, 3.999, 13.066], [1.853, 0.997, 5.96], [1.195, 9.668, 11.556], [6.964, 8.899, 12.553], [2.664, 1.951, 12.138], [7.879, 2.347, 13.108], [1.252, 4.361, 13.56], [9.912, 2.078, 6.073], [6.963, 6.157, 6.017], [7.077, 3.469, 10.65], [0.96, 4.383, 9.251], [3.625, 4.202, 6.118], [1.872, 6.428, 7.517], [2.032, 8.342, 11.957], [7.647, 8.565, 9.319], [4.836, 9.122, 10.819], [5.992, 4.387, 9.771], [0.058, 4.053, 14.615], [3.558, 1.579, 7.887], [3.666, 2.724, 5.428], [3.026, 2.461, 10.615], [5.198, 9.899, 9.418], [4.435, 8.988, 13.425], [4.324, 0.111, 5.813], [2.386, 6.914, 6.034], [5.187, 4.408, 6.486], [7.48, 7.823, 7.92], [7.481, 7.48, 12.033], [4.714, 9.126, 6.358], [2.556, 3.998, 7.342], [10.383, 9.734, 12.514], [9.667, 5.684, 11.919], [8.231, 3.23, 11.785], [5.823, 0.618, 12.385], [6.7, 4.818, 6.863], [1.29, 4.928, 7.753], [9.065, 7.134, 12.287], [9.043, 9.278, 9.606], [6.117, 5.612, 23.584], [0.867, 8.366, 21.823], [9.808, 2.986, 18.133], [0.858, 5.638, 21.632], [6.904, 1.054, 17.865], [9.095, 10.299, 15.079], [2.262, 5.148, 14.627], [4.371, 8.367, 21.811], [4.369, 0.392, 21.626], [6.117, 0.361, 23.579], [5.805, 5.718, 15.799], [2.614, 5.613, 23.578], [9.62, 9.485, 22.121], [7.865, 1.648, 23.216], [2.659, 4.462, 19.952], [7.866, 6.897, 23.213], [9.753, 8.17, 18.134], [9.475, 1.466, 19.414], [6.75, 2.914, 15.385], [4.367, 1.65, 23.21], [4.366, 3.116, 21.821], [4.41, 10.454, 19.218], [0.902, 6.873, 17.55], [9.617, 8.05, 23.648], [4.495, 7.987, 18.904], [7.916, 0.183, 19.427], [6.115, 8.053, 23.635], [4.22, 6.164, 19.612], [4.366, 6.902, 23.205], [8.576, 5.339, 15.602], [6.114, 2.802, 23.645], [5.968, 4.994, 19.875], [0.863, 3.113, 21.82], [9.614, 5.608, 23.584], [7.873, 8.362, 21.823], [7.308, 6.906, 16.191], [9.612, 4.232, 22.113], [9.613, 2.8, 23.641], [3.436, 5.797, 17.786], [9.707, 4.289, 19.946], [7.924, 5.411, 19.462], [2.613, 4.234, 22.113], [9.658, 6.739, 19.53], [2.62, 8.052, 23.634], [2.697, 8.043, 17.838], [9.62, 0.36, 23.592], [7.449, 10.436, 16.13], [2.3, 7.095, 19.713], [2.614, 2.802, 23.64], [2.62, 9.485, 22.11], [7.872, 0.386, 21.635], [4.368, 5.637, 21.628], [9.285, 7.727, 16.206], [0.865, 1.649, 23.212], [2.621, 0.361, 23.577], [4.481, 1.9, 18.783], [2.128, 9.56, 14.652], [6.162, 9.838, 19.999], [5.671, 2.082, 13.704], [6.117, 4.234, 22.115], [7.863, 3.109, 21.821], [0.864, 6.899, 23.212], [9.641, 9.506, 19.984], [8.672, 4.582, 12.649], [7.864, 5.637, 21.632], [0.904, 5.656, 19.389], [5.666, 0.676, 15.27], [0.923, 9.341, 18.013], [0.862, 0.39, 21.632], [0.752, 7.387, 14.373], [6.123, 9.485, 22.11], [2.725, 7.663, 13.627], [2.043, 0.502, 11.899], [4.019, 6.222, 13.048], [0.777, 0.265, 19.49], [7.827, 3.823, 18.21], [7.504, 6.824, 18.128], [6.481, 8.725, 15.867], [6.031, 2.9, 17.373], [0.102, 5.979, 15.8], [8.322, 9.573, 17.809], [2.612, 9.958, 19.97], [1.254, 1.894, 18.469], [3.369, 7.489, 15.799], [2.848, 3.183, 18.26], [6.63, 6.371, 12.825], [4.107, 3.525, 16.604], [3.737, 1.909, 13.326], [4.213, 9.703, 15.401], [0.13, 9.305, 14.43], [8.584, 3.475, 14.855], [3.68, 9.883, 17.399], [3.9, 5.437, 15.862], [0.78, 4.349, 17.75]]}, "structure_after_r2SCAN": {"cell_angstrom": [10.5, 10.5, 29.0], "elements": "O O Si O O O O Si O O O Si O O O Si O Si Si O O O O O O O Si O Si Si O O O Si O O Si O Si O Si O O O O Si O O Si O Si O O O O Si O O Si O O Si Si O O Si Si O Si Si O O O O Hf O O O O O O O O O Hf Hf O Hf Hf O O Hf O Hf O O O Hf O Hf Hf O O O O O O Hf Hf O O O Hf Hf O O Hf O Hf O O Hf O O O Hf O O O O Hf Hf O Hf O O O Hf O O O O Hf Hf O O Sn O O O In In O O O O In O O O In Sn Sn O Sn O", "tags": "1000100110000110010010110010011010101111100110011111001110000100111100112212111222122212111221121121212122212211121212112222122111122211211121211111111111111111111111", "positions_angstrom": [[6.822, 9.81, 9.439], [10.329, 9.98, 5.577], [3.38, 1.358, 6.28], [6.757, 5.049, 8.474], [0.972, 9.6, 9.918], [6.169, 8.656, 5.777], [4.841, 9.188, 7.959], [5.295, 9.602, 12.226], [9.11, 2.215, 16.165], [3.032, 5.545, 5.352], [8.821, 7.913, 5.653], [7.364, 7.682, 6.32], [7.902, 3.769, 6.505], [7.258, 7.355, 10.416], [1.634, 3.044, 12.451], [0.332, 0.782, 6.395], [10.494, 8.426, 7.685], [4.071, 2.14, 9.302], [10.331, 9.633, 8.774], [9.469, 2.91, 8.501], [9.337, 5.295, 10.244], [4.723, 3.605, 9.101], [5.299, 5.458, 10.807], [5.15, 1.0, 9.583], [10.488, 4.592, 6.797], [1.016, 7.548, 5.386], [9.99, 3.851, 9.729], [3.54, 8.05, 6.014], [9.413, 3.357, 6.94], [5.214, 5.473, 12.442], [0.504, 5.332, 12.315], [0.295, 0.471, 7.999], [9.598, 2.848, 10.968], [10.304, 8.426, 6.055], [5.303, 3.973, 12.96], [1.853, 0.997, 5.96], [1.107, 9.54, 11.524], [6.767, 8.893, 12.456], [2.592, 1.807, 12.084], [7.775, 2.272, 12.958], [1.109, 4.218, 13.356], [9.912, 2.078, 6.073], [6.963, 6.157, 6.017], [6.994, 3.422, 10.568], [0.947, 4.409, 9.26], [3.625, 4.202, 6.118], [1.872, 6.428, 7.517], [2.002, 8.239, 11.853], [7.677, 8.486, 9.344], [4.683, 9.191, 10.742], [5.963, 4.413, 9.749], [-0.052, 3.725, 14.347], [3.558, 1.579, 7.887], [3.666, 2.724, 5.428], [3.142, 2.233, 10.614], [5.237, 9.913, 9.38], [4.226, 9.11, 13.372], [4.324, 0.111, 5.813], [2.386, 6.914, 6.034], [5.187, 4.408, 6.486], [7.48, 7.823, 7.92], [7.352, 7.475, 12.023], [4.714, 9.126, 6.358], [2.556, 3.998, 7.342], [10.249, 9.517, 12.398], [9.502, 5.662, 11.836], [8.154, 3.173, 11.67], [5.66, 0.65, 12.278], [6.7, 4.818, 6.863], [1.29, 4.928, 7.753], [8.92, 7.095, 12.327], [9.082, 9.176, 9.633], [5.887, 5.6, 23.214], [0.637, 8.354, 21.453], [9.612, 2.97, 17.876], [0.629, 5.626, 21.262], [6.623, 1.066, 17.614], [8.837, 10.392, 14.718], [2.039, 4.975, 14.487], [4.141, 8.356, 21.442], [4.14, 0.38, 21.256], [5.888, 0.35, 23.209], [5.7, 5.585, 15.783], [2.385, 5.601, 23.208], [9.39, 9.474, 21.751], [7.635, 1.637, 22.846], [2.368, 4.422, 19.632], [7.636, 6.886, 22.844], [9.527, 8.145, 17.809], [9.27, 1.442, 19.128], [6.669, 2.911, 15.172], [4.137, 1.638, 22.84], [4.136, 3.104, 21.451], [4.214, 10.635, 18.899], [0.714, 6.901, 17.279], [9.387, 8.038, 23.278], [4.332, 7.748, 18.332], [7.68, 0.184, 19.085], [5.885, 8.041, 23.265], [3.993, 6.04, 19.206], [4.137, 6.89, 22.835], [8.567, 5.303, 15.247], [5.885, 2.791, 23.275], [5.802, 4.985, 19.492], [0.633, 3.101, 21.45], [9.384, 5.596, 23.214], [7.643, 8.35, 21.453], [7.213, 6.81, 15.75], [9.382, 4.22, 21.744], [9.384, 2.789, 23.271], [3.276, 5.311, 17.47], [9.485, 4.3, 19.6], [7.753, 5.445, 19.097], [2.384, 4.222, 21.744], [9.488, 6.765, 19.27], [2.39, 8.04, 23.265], [2.511, 8.138, 17.494], [9.39, 0.348, 23.222], [7.231, 10.349, 15.832], [2.15, 7.087, 19.327], [2.384, 2.79, 23.27], [2.39, 9.473, 21.74], [7.642, 0.375, 21.266], [4.138, 5.626, 21.258], [9.209, 7.838, 15.745], [0.635, 1.637, 22.842], [2.391, 0.349, 23.207], [4.261, 2.058, 18.492], [1.775, 9.492, 14.629], [5.9, 9.81, 19.631], [5.576, 2.118, 13.591], [5.887, 4.222, 21.745], [7.633, 3.097, 21.451], [0.634, 6.888, 22.842], [9.429, 9.478, 19.627], [8.47, 4.566, 12.514], [7.634, 5.625, 21.262], [0.717, 5.682, 19.076], [5.476, 0.704, 15.11], [0.679, 9.392, 17.649], [0.632, 0.379, 21.262], [0.673, 7.26, 14.141], [5.894, 9.473, 21.74], [2.607, 7.701, 13.616], [1.889, 0.399, 11.95], [3.949, 6.166, 13.176], [0.561, 0.259, 19.13], [7.664, 3.865, 17.858], [7.588, 6.859, 17.682], [6.485, 8.605, 15.451], [5.839, 2.969, 17.103], [0.108, 5.829, 15.57], [8.102, 9.571, 17.498], [2.42, 9.951, 19.579], [1.063, 1.938, 18.19], [3.134, 7.281, 15.672], [2.63, 3.229, 17.794], [6.508, 6.387, 12.89], [3.962, 3.297, 16.018], [3.56, 1.732, 13.391], [3.567, 10.421, 15.012], [-0.261, 9.066, 14.327], [8.521, 3.362, 14.67], [3.492, 10.002, 17.099], [3.798, 5.31, 15.516], [0.514, 4.373, 17.368]]}, "run_times": ["melt and quench of 2 cells with the learned potential PET-MAD, 64 runs (166 atoms): 2,500 to 6,075 s each on 4 vCPUs (AMD EPYC, Intel Xeon).", "r²SCAN relaxation, 127 runs (166 atoms): 131 to 1,155 s each on 16 vCPUs (AMD EPYC, Intel Xeon).", "HSE06 single point, 4 runs (166 atoms): 437 to 1,219 s each on 16 vCPUs (AMD EPYC, Intel Xeon)."]}